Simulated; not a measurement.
{"formula": "Ni9Si4B2", "space_group": "I-42m", "property": "Bader charges", "method": {"name": "r²SCAN, with Bader's analysis of the density", "program": "our DFT code", "known_error": "In our tests on over 100 crystals, our DFT code's and VASP's mean charges of an element differed by 0.01 e in the median, and by about 0.3 e at most, in perchlorates, where our DFT code's match a calculation with all the electrons."}, "notes": ["Sites are numbered by element in the order of the structure's list, and are given only where an element's atoms differ by 0.05 e or more.", "A Bader charge is not an oxidation state: in a salt it's usually smaller, and in an alloy it also counts how the atoms share the space.", "Our own script averages the atoms' charges, and gives any maximum of the density on a bond between two like atoms of a non-metal or metalloid to those atoms.", "Electrons between the atoms, as in an electride, count as an atom's unless the density has a maximum there."], "structure": {"cell": {"a": 8.58, "c": 4.123}, "sites": [["Ni", "2a", 0, 0, 0], ["Ni", "16j", 0.0792, 0.2947, 0.2485], ["Si", "8i", 0.157, 0.157, 0.7182], ["B", "4c", 0, 0.5, 0]], "relaxed_in": "r²SCAN", "starting_structure": "a calculated one from the Materials Project"}, "values": {"mean_charges_e": {"Ni": -0.19, "Si": 0.53, "B": -0.22}, "charges_of_unlike_sites_e": {"Ni1": -0.49, "Ni2": -0.15}, "mean_basin_volumes_Å3": {"Ni": 10.4, "Si": 11.0, "B": 7.0}}, "ground_state": {"method": "r²SCAN", "program": "our DFT code", "energy_above_hull_meV_per_atom": 0, "magnetic_order": "none"}, "run_times": {"this_property": ["Our DFT code, r²SCAN single point with Bader charges (15 atoms, 648 k-points): 98 s on 4 vCPUs (AMD EPYC)."]}}